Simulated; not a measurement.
{"formula": "Ca4In3Al", "space_group": "P4/mmm", "property": "optical response and colour of a metal", "method": {"name": "r²SCAN", "program": "dft", "known_error": "In our tests on 21 metals, its reflectance near 633 nm missed the measured one by 4 percentage points in the median, but by 19 to 28 in copper, TiN and AuAl₂, and in an earlier test by 38 in VN."}, "notes": ["The spectrum is that of independent particles, without local fields or spin–orbit coupling. The free electrons' damping isn't calculated, but taken as 0.1 eV. The transitions between bands are smeared by 0.1 eV, and their lifetimes, which would smooth peaks and dips, are left out.", "A reflectance is a flat surface's at normal incidence, and the colour is that of its mirror reflection in daylight. They and ε are means over polarisations. The film is free-standing and has that mean ε, and the sunlight is AM1.5G. The sphere is far smaller than the wavelength, and a value for a range is a mean over photon energy. The dip is the lowest clear local minimum from 390 to 750 nm, and its place is only rough.", "The lowest plasmon is taken as the first energy at which ε₁ rises through zero with an ε₂ under 2, or under 5 if that zero is sharp. The strongest peak of energy loss can lie far higher. Over 8 eV ε₁ often grazes zero, so the plasmon can be many eV wide, and another zero could have counted. Its energy hasn't been tested against measurement."], "structure": {"cell": {"a": 3.815, "c": 15.193}, "sites": [["Ca", "2g", 0, 0, 0.1267], ["Ca", "2g", 0, 0, 0.381], ["In", "1c", 0.5, 0.5, 0], ["In", "2h", 0.5, 0.5, 0.2547], ["Al", "1d", 0.5, 0.5, 0.5]], "relaxed_in": "r²SCAN", "starting_structure": "a calculated one from the Alexandria database"}, "values": {"unscreened_plasma_energy_of_free_electrons_eV": 5.89, "least_unscreened_plasma_energy_over_polarisations_eV": 5.59, "polarisation_of_plasmon_and_onset": "none, as they are those of the mean ε", "lowest_plasmon_eV": 10.84, "interband_onset_eV": null, "reflectance_percent": {"450 nm": 60, "550 nm": 54, "633 nm": 66, "650 nm": 66}, "permittivity_at_633_nm": {"ε1": -10, "ε2": 13}, "dip_in_reflectance": {"wavelength_nm": 520, "reflectance_percent": 50}, "interband_ε2": {"0.5 eV": 7.0, "0.75 eV": 7.8, "1 eV": 12, "1.25 eV": 15, "1.5 eV": 20, "2 eV": 12, "3 eV": 8.3, "5 eV": 5.1}, "plasmonic_quality_−ε1/ε2_at_633_nm": 0.76, "colour_CIELAB": {"L*": 80, "a*": 10, "b*": -2, "C*": 10}, "sunlight_absorbed_by_an_opaque_piece_percent": 33, "daylight_through_a_10_nm_film_percent": 36, "width_of_hyperbolic_range_eV": 0.0, "absorption_of_a_small_sphere_in_water_um2_per_um3": {"400 to 700 nm": 22, "700 to 1350 nm": 6.5}, "mean_interband_ε2_from_800_to_2500_nm": 12}, "ground_state": {"method": "r²SCAN", "program": "dft", "energy_above_hull_meV_per_atom": 38, "magnetic_order": "none"}, "notes_on_the_results": {"notes": ["The free electrons' plasma energy is 5.89 eV (6.0 across c and 5.6 along c). With the transitions between bands, the lowest plasmon lies at 10.84 eV, where the mean ε₁ rises through zero and ε₂, with the free electrons' part, is 0.40.", "Up to 8 eV, the mean ε₂ of the transitions between bands has local peaks of 20 at 1.5 eV, 13 at 2.5 eV, 5.2 at 4.9 eV and 2.5 at 7.5 eV. It is already over 1 at 0.3 eV, the lowest energy that is looked at, so no onset is given. A clear window, in which it stays under 1 just above the plasmon, is looked for only where the plasmon lies under 5 eV.", "Between 0.5 and 5 eV, a small sphere of it in water absorbs with its most prominent peak at 4.44 eV, where its cross-section for each volume is 108 μm² per μm³ and ε is −2.2 + 3.9i. The sphere's plasmon needs ε₁ near −3.5 and a small ε₂."]}, "run_times": {"this_property": ["r²SCAN single point with independent-particle optics (8 atoms, 256 k-points, 128-point k-mesh for the optics, 126 bands, k·p interpolation between the k-points): 65 s on 4 vCPUs (AMD EPYC)."]}}